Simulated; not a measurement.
{"formula": "Co2NiPt9", "space_group": "P4/mmm", "property": "orbital make-up of the electronic states", "method": {"name": "r²SCAN, with Löwdin's projections of the states", "program": "our DFT code", "known_error": "In our tests on 61 crystals, our DFT code and VASP agreed within 0.05 eV on a centre and 1 point on a share nine times in ten, but another choice of orbitals often changes a share by 10 to 60% of itself, and typically moves a centre by 0.1 eV, or by 0.3 for an early metal's d and 0.7 for a metal's p."}, "notes": ["Our DFT code projects the states on free atoms' orbitals, made orthogonal by Löwdin's method, and our own script averages over energy, so counts and shares are approximate.", "A shell's centre is the mean energy of the middle 80% of its filled states, over all its element's atoms, and its marks are the means around their 10% and 90% points. Its count includes its share of the bonds, so a formally empty shell has one too.", "Energies are from the Fermi level, and states are counted down to −12 eV. A shell may have gaps between its marks, so its centre is a mean and needn't be a level. Weight in a distant band can pull a mark far out, and the centre too.", "Densities of states are of both spins, and are converged to about 5%, except beside narrow peaks and in dips. Those at the Fermi level are averaged over about 0.1 eV, so beside a steep edge they take in its tail.", "The rest of the states lies in shells that aren't named, such as most elements' outer s, or in no orbital, as between the atoms. Most metals' empty p shells aren't projected on, so their neighbours' counts and shares take in part of that weight.", "These states are calculated without spin–orbit coupling, which would split Pt 5d.", "The remaining notes are on the crystal's structure and ground state.", "r²SCAN puts the magnetic metals Cr, Fe and Co too low in energy beside many of their compounds, so one that has been made can seem unstable, most of all where that element is among its competing phases.", "r²SCAN can give a metal moments that are too large, or that the real one lacks, and can choose the wrong order."], "structure": {"cell": {"a": 3.862, "c": 11.598}, "sites": [["Co", "2g", 0, 0, 0.3311], ["Ni", "1a", 0, 0, 0], ["Pt", "1c", 0.5, 0.5, 0], ["Pt", "2e", 0, 0.5, 0.5], ["Pt", "2h", 0.5, 0.5, 0.3333], ["Pt", "4i", 0, 0.5, 0.1665]], "relaxed_in": "r²SCAN", "starting_structure": "a calculated one from the Alexandria database"}, "values": {"filled_shells": {"Co 3d": {"electrons_per_atom": 7.5, "centre_eV": -2.76, "lower_mark_eV": -5.2, "upper_mark_eV": -0.7}, "Ni 3d": {"electrons_per_atom": 8.7, "centre_eV": -1.83, "lower_mark_eV": -4.0, "upper_mark_eV": -0.4}, "Pt 5d": {"electrons_per_atom": 9.0, "centre_eV": -3.63, "lower_mark_eV": -6.2, "upper_mark_eV": -1.0}}, "states_at_the_fermi_level_per_eV_per_atom": 1.03, "mean_states_per_eV_per_atom_in_ranges_from_the_fermi_level": {"−1.5 to 0 eV": 1.27, "−0.3 to 0 eV": 1.06, "0 to 0.3 eV": 0.86, "0 to 1.5 eV": 0.7}, "shares_at_the_fermi_level_percent": {"Pt 5d": 65, "Ni 3d": 17, "Co 3d": 10, "the rest": 8}, "states_at_the_fermi_level_per_eV_per_atom_of_its_element": {"Co 3d": 0.61, "Ni 3d": 2.06, "Pt 5d": 0.9}}, "ground_state": {"method": "r²SCAN", "program": "our DFT code", "energy_above_hull_meV_per_atom": 3, "magnetic_order": "ferromagnetic"}, "notes_on_the_results": {"notes": ["Within 1.5 eV of the Fermi level the density of states, per eV and atom and averaged over about 0.1 eV, is highest (1.72) at −1.00 eV. Within 1.5 eV of the Fermi level it is lowest (0.29) at the upper end of that range."]}, "run_times": {"this_property": ["Our DFT code, r²SCAN single point with density of states (12 atoms, 243 k-points, 1,734-point k-mesh for the density of states, spin-polarised): 54 s on 16 vCPUs (Intel Xeon)."]}}